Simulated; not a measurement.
{"material": "amorphous Zr₅₉B₂₅Ti₁₆", "nominal_atomic_percent": {"B": 25.0, "Ti": 16.0, "Zr": 59.0}, "how_its_cells_were_made": "The learned potential PET-MAD-S 1.6 cooled 6 melts of about 100 atoms (starting temperature 3700 to 4100 K) at 100 to 110 K/ps, with its pressure corrected to DFT's, to 45% of their starting temperature, and then to 300 K in a few ps. VASP, in r²SCAN at one k-point, without spin, then relaxed each glass's atoms and volume at 0 K. So fast a quench leaves more disorder than a real glass has, and the composition may really crystallise or unmix.", "cells": 6, "density": {"method": "The volume that VASP's r²SCAN gave after the learned potential's quench.", "known_error": "Against 31 measured amorphous metals it was 3% high on average, and its root-mean-square error in a change was 9%.", "g_per_cm3": 5.94}, "resistivity": {"method": "Calculated by the Kubo–Greenwood formula, in r²SCAN without spin, by our plane-wave PAW DFT code, at 500 eV on a shifted 3×3×3 mesh. The formula's delta function is broadened to a half-width of 0.1 eV at 1/e of its height. The cells' conductivities are averaged over the axes and then over the cells. The structure is VASP's relaxed one, with no thermal motion, so the temperature enters only by the Fermi function. Spin–orbit coupling, localisation beyond the cell, and a real sample's impurities, voids and surfaces are left out.", "known_error": "It narrowly missed our bar on 93 measured amorphous metals with under 40% of Mn, Fe and Co. It was about 10% low on average, and the root-mean-square error of the logarithm was 26% (32% among films), against 53% for one constant. By a split made afterwards, the 71 that are based on transition metals give 21% against 28%, with 83% of clearly different pairs in the right order, where our bar is 85%. All ten that measure over 300 µΩ cm came out at 0.4 to 0.7 of that. Only one of the 93 held nitrogen, and none was a boride or phosphide of an early transition metal.", "numerical_tests": "In tests on other cells, a 4×4×4 mesh moved seven resistivities by −2 to +7%. In PBEsol, 200 atoms moved three glasses' by about 1%, and raised a better conductor's by 19%. Our own sum on VASP's matrix elements agreed within 3% in three cells, in r²SCAN and PBEsol.", "cautions": ["Some of these results are doubtful; see the notes after them."], "at_300_k_microohm_cm": 186.0, "its_standard_error_over_the_cells": 4.0, "by_cell_microohm_cm": {"1": 178.0, "2": 179.0, "3": 201.0, "4": 186.0, "5": 194.0, "6": 180.0}, "at_other_broadenings_microohm_cm": {"0.05 eV": 192.0, "0.2 eV": 180.0, "0.4 eV": 170.0}, "notes_on_the_results": {"cautions": ["In cells 3 and 5, the program found no broadening at which the conductivity is level at 300 K.", "Among the checked alloys that were calculated at 100 to 200 µΩ cm, one constant did as well as this method (22%), so a small difference from another such alloy may not be real."]}}, "thermal_conductivity": {"method": "The electrons' part is from the same Kubo–Greenwood sums, in r²SCAN without spin, by our plane-wave PAW DFT code. The vibrations' part is by the harmonic theory of Allen and Feldman, in r²SCAN without spin, by our plane-wave PAW DFT code. That relaxed the atoms of cells 1 and 2 again, and found the force constants by perturbation theory, at 500 eV and Γ with the levels smeared by 0.2 eV. They were interpolated to 4×4×4 wavevectors, and the theory's delta function was given a standard deviation of 0.57 to 0.6 meV. The structure is frozen at every temperature. Anharmonicity and the long free paths of sound waves are left out.", "known_error": "It failed our check on 17 totals from laboratories, with a root-mean-square error of the logarithm of 44%, against 42% for a guess from one resistivity for all. Without one paper's three Fe–Sn films, whose values are indirect, those are 27 and 39%. By a split made afterwards, the seven non-magnetic ones, all bulk glasses of Zr or Pd, give 9 and 15%, but are too few to judge by. The electrons' part has the resistivity's error. In five non-magnetic glasses the vibrations' part was 0.4 to 0.8 of what the measured total leaves after the Wiedemann–Franz law. Only room temperature was compared.", "cautions": ["Some of these results are doubtful; see the notes after them."], "total_at_300_k_w_per_m_k": 4.49, "electrons_part_at_300_k_w_per_m_k": 3.94, "their_lorenz_number_v2_per_k2": 2.44e-08, "vibrations_part_at_300_k_w_per_m_k": 0.55, "total_by_temperature_w_per_m_k": {"100 K": 1.75, "150 K": 2.47, "200 K": 3.15, "250 K": 3.82, "300 K": 4.49, "400 K": 5.85, "500 K": 7.24, "600 K": 8.65}, "notes_on_the_results": {"cautions": ["In cell 2, some interpolated modes away from Γ are imaginary, and are left out."]}}, "thermopower": {"method": "The same Kubo–Greenwood sums, in r²SCAN without spin, by our plane-wave PAW DFT code.", "known_error": "It isn't converged in the mesh or the broadening, and halving or doubling that flipped its sign in about a third of 270 alloys. In three papers' nine glasses, eight of them based on Ca or Ga, its sign was right, and its root-mean-square error was 4 µV/K, against 6 for guessing zero. It didn't follow their changes with composition.", "at_300_k_microvolt_per_k": 1.6, "its_standard_error_over_the_cells": 0.7, "at_other_broadenings_microvolt_per_k": {"0.05 eV": 0.6, "0.2 eV": 1.3}}, "density_of_states": {"method": "Our sums over the same levels, in r²SCAN without spin, by our plane-wave PAW DFT code, each broadened by exp(−x²/s²) with s = 0.15 eV, and counting both spins.", "known_error": "It wasn't checked against measurements. A measured Sommerfeld coefficient is larger than the bare one, by the electrons' coupling to vibrations and spins.", "at_the_fermi_level_per_ev_and_atom": 0.86, "bare_sommerfeld_coefficient_mj_per_k2_and_mole_of_atoms": 2.0, "by_depth_below_the_fermi_level_per_ev_and_atom": {"0.5 eV": 1.02, "1 eV": 1.06, "1.5 eV": 0.99, "2 eV": 0.86, "2.5 eV": 0.66, "3 eV": 0.52, "3.5 eV": 0.42, "4 eV": 0.33, "4.5 eV": 0.16, "5 eV": 0.06, "5.5 eV": 0.16, "6 eV": 0.04, "6.5 eV": 0.03, "7 eV": 0.22, "7.5 eV": 0.1, "8 eV": 0.03}}, "thermodynamics": {"method": "Our harmonic sums over the modes of cells 1 and 2, in r²SCAN without spin, by our plane-wave PAW DFT code, at constant volume and with no part for electrons or spins.", "known_error": "They weren't checked against measurements. They leave out anharmonicity, expansion, the glass transition and the configurational entropy.", "heat_capacity_j_per_g_k": {"100 K": 0.206, "150 K": 0.266, "200 K": 0.302, "250 K": 0.325, "300 K": 0.34, "400 K": 0.358, "500 K": 0.368, "600 K": 0.374}, "vibrational_entropy_at_300_k_j_per_k_and_mole_of_atoms": 29.7, "zero_point_energy_mev_per_atom": 43.6}, "run_times": ["r²SCAN ground state and Kubo–Greenwood sums in our DFT code, 6 runs (98 to 102 atoms): 187 to 296 s each on 16 vCPUs (AMD EPYC).", "r²SCAN relaxation, perturbation theory and Allen–Feldman sums in our DFT code, 2 runs (98 to 102 atoms): 595 to 739 s each on 16 vCPUs (AMD EPYC)."]}